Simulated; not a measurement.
{"formula": "Ca3YAl8", "space_group": "P3m1", "property": "relaxed structure and formation energy", "method": {"name": "r²SCAN", "program": "dft", "known_error": "On alloys and other crystals with few anions or none in our tests, it missed measured formation enthalpies by 0.05 eV per atom and volumes by 1.5% on average. Its competing phases and elements may have used any of our builds. Put on one zero, their energies agreed within 0.13 meV per atom in nine of ten, but about one magnetic run in fifty ended in another state."}, "notes": ["A learned potential took the relaxation's first steps, and DFT finished it. No distortion of lower symmetry was looked for, except any that an order of spins or orbitals brings, so the crystal may be unstable against one.", "The hull is built from a list of measured and predicted phases of these elements, in the same method. Most of those were relaxed by a learned potential and then loosely by DFT, which in a few left the potential's cell as it was.", "In our tests the cohesive energies of 22 transition metals missed by 0.4 eV per atom on average, and a compound carries its elements' errors in proportion.", "The states at the Fermi level are averaged over about 0.1 eV.", "A label such as Ca1 counts that element's sites, in the structure's order.", "The formation energy is relative to fcc Ca, hcp Y (ferromagnetic in r²SCAN, unlike the real metal; the moments lower that metal by about 40 meV per Y atom) and fcc Al."], "values": {"formation_energy_eV_per_atom": -0.392, "energy_above_hull_meV_per_atom": 25, "cohesive_energy_eV_per_atom": 3.65, "band_gap_eV": 0.0, "states_at_fermi_level_per_eV_per_atom": 0.5, "unenhanced_sommerfeld_coefficient_mJ_per_K2_per_mol_of_atoms": 1.18, "density_g_per_cm3": 2.81, "volume_Å3_per_atom": 20.93, "magnetic_order": "none", "dimensions_of_bonding": 3, "is_polar": true, "nearest_neighbours_Å": {"Al–Al": 2.75, "Ca–Al": 3.25, "Y–Al": 3.25}, "neighbours": {"Ca1": "12 Al (6 at 3.25, 3 at 3.30 and 3 at 3.31 Å), 1 Ca at 3.38 Å and 3 Y at 3.47 Å", "Ca2": "12 Al (9 at 3.29 and 3 at 3.36 Å) and 4 Ca (1 at 3.38 and 3 at 3.46 Å)", "Ca3": "12 Al (9 at 3.30 and 3 at 3.34 Å), 1 Y at 3.38 Å and 3 Ca at 3.46 Å", "Y": "12 Al (6 at 3.25, 3 at 3.30 and 3 at 3.31 Å) and 4 Ca (1 at 3.38 and 3 at 3.47 Å)", "Al1": "6 Al (3 at 2.85 and 3 at 2.87 Å) and 6 Ca (3 at 3.29 and 3 at 3.30 Å) [icosahedron]", "Al2": "6 Al (3 at 2.80 and 3 at 2.81 Å), 3 Ca at 3.30 Å and 3 Y at 3.30 Å [icosahedron]", "Al3": "6 Al at 2.75 to 2.86 Å, 5 Ca (2 at 3.25, 2 at 3.29 and 1 at 3.34 Å) and 1 Y at 3.31 Å [icosahedron]", "Al4": "6 Al at 2.76 to 2.87 Å, 2 Y at 3.25 Å and 4 Ca (2 at 3.30, 1 at 3.31 and 1 at 3.36 Å) [icosahedron]"}, "lowest_mixture_of_other_formulas": [{"formula": "CaAl2", "space_group": "Fd-3m", "share_of_atoms": 0.75, "formation_energy_eV_per_atom": -0.363, "structure_is_from": "the Materials Project"}, {"formula": "YAl2", "space_group": "Fd-3m", "share_of_atoms": 0.25, "formation_energy_eV_per_atom": -0.581, "structure_is_from": "the Materials Project"}], "energy_above_that_mixture_meV_per_atom": 25}, "structure": {"cell": {"a": 5.607, "c": 9.226}, "sites": [["Ca", "1a", 0, 0, 0], ["Ca", "1a", 0, 0, 0.3658], ["Ca", "1b", "1/3", "2/3", 0.4977], ["Y", "1b", "1/3", "2/3", 0.8642], ["Al", "1c", "2/3", "1/3", 0.431], ["Al", "1c", "2/3", "1/3", 0.9325], ["Al", "3d", 0.4969, 0.5031, 0.1792], ["Al", "3d", 0.8356, 0.1644, 0.686]], "relaxed_in": "r²SCAN", "before_relaxation": {"source": "a calculated one from the Alexandria database", "space_group": "P3m1", "cell": {"a": 5.652, "c": 9.164}, "sites": [["Ca", "1a", 0, 0, 0], ["Ca", "1a", 0, 0, 0.3663], ["Ca", "1b", "1/3", "2/3", 0.4982], ["Y", "1b", "1/3", "2/3", 0.8648], ["Al", "1c", "2/3", "1/3", 0.4318], ["Al", "1c", "2/3", "1/3", 0.9321], ["Al", "3d", 0.4956, 0.5044, 0.1796], ["Al", "3d", 0.837, 0.163, 0.686]]}}, "notes_on_the_results": {"notes": ["Another structure of this formula, one built by analogy with a form of Ca₃GdAl₈, in space group R3m, lies 17 meV per atom below the crystal. That structure has a formation energy of −0.409 eV per atom and 20.9 Å³ per atom, and is listed with 12 atoms in its primitive cell. On its own mesh of k-points, that structure's gap is zero in r²SCAN.", "No moments survive from a start with parallel spins."]}, "run_times": {"relaxation_and_ground_state": ["The learned potential PET-MAD, first guess at the structure, which DFT may not use (12 atoms): 14 s on 4 vCPUs (Intel Xeon).", "r²SCAN single point, 4 runs (12 atoms): from 19 s (196 k-points, light settings) to 33 s (196 k-points, spin-polarised, light settings) on 4 vCPUs (Intel Xeon), summing to 1.8 min.", "r²SCAN relaxation, 2 runs (12 atoms): 5 s (196 k-points, 4 steps) and 14 s (450 k-points, 6 steps) on 16 vCPUs (AMD EPYC).", "r²SCAN single point with band energies (12 atoms, 240 k-points, bands at 117 k-points): 11 s on 16 vCPUs (AMD EPYC).", "Together these used 16 vCPU-minutes."]}}